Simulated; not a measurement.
{"material": "amorphous Si₈₆C₁₄ at 2.431 g/cm³", "nominal_atomic_percent": {"C": 14.0, "Si": 86.0}, "how_its_cells_were_made": "Learned potentials (NEPs) cooled 6 melts of about 100 atoms (starting temperature 2800 to 3500 K) at 6.4 to 110 K/ps, at the stated density. Of several coolings of each, the amorphous one of lowest energy was annealed by the learned potential PET-MAD. The amorphous ones were 6 from the NEP fitted to PBEsol. VASP, in r²SCAN+rVV10 without spin, then relaxed each glass's atoms at 0 K. Springs hindered gas molecules from forming while it was hot. The density is an input. So fast a quench leaves far more dangling bonds than a real film has, and the composition may really crystallise or unmix.", "cell": "Number 1 of 6. One cell's values scatter about the glass's.", "atoms_in_the_cell": {"C": 14, "Si": 86}, "structure": {"method": "A learned potential's quench, last relaxed in r²SCAN+rVV10 by our DFT code.", "cubic_cell_side_angstrom": 12.084, "positions_angstrom": {"C": [[11.32, 8.33, 4.83], [12.06, 10.85, 5.19], [2.4, 11.68, 4.0], [3.82, 7.81, 10.63], [2.36, 8.95, 5.67], [1.23, 8.86, 3.06], [2.67, 4.96, 9.6], [1.22, 5.91, 4.44], [11.65, 1.46, 3.73], [3.12, 6.22, 6.83], [1.11, 3.77, 6.92], [9.31, 11.37, 4.33], [6.05, 11.81, 0.18], [5.67, 3.33, 6.02]], "Si": [[10.32, 12.07, 11.41], [2.55, 10.14, 2.88], [1.78, 10.84, 5.59], [5.06, 10.23, 8.89], [4.84, 12.0, 7.38], [8.72, 10.84, 10.04], [8.55, 7.31, 0.76], [0.58, 0.13, 10.69], [0.92, 9.93, 10.13], [10.82, 10.86, 1.53], [5.51, 5.13, 11.95], [5.88, 11.88, 5.26], [1.12, 4.06, 0.95], [8.32, 2.13, 12.0], [7.48, 4.45, 8.84], [8.81, 10.4, 5.77], [11.67, 0.99, 1.85], [1.46, 1.29, 3.94], [11.03, 9.61, 6.19], [4.74, 11.09, 1.37], [4.04, 9.01, 4.48], [4.41, 6.65, 1.42], [1.0, 7.89, 1.52], [6.47, 10.58, 10.84], [1.64, 0.6, 0.74], [12.06, 2.72, 8.1], [9.05, 2.64, 5.65], [0.55, 5.75, 2.56], [8.25, 5.5, 2.19], [3.03, 5.59, 5.02], [11.56, 8.97, 8.41], [7.36, 0.46, 1.38], [7.23, 3.8, 1.09], [1.07, 7.85, 4.64], [7.7, 7.02, 8.93], [4.21, 6.09, 9.84], [6.3, 1.17, 8.74], [1.85, 5.28, 7.89], [2.9, 2.56, 1.1], [5.53, 3.23, 7.97], [4.22, 0.03, 3.58], [11.86, 9.19, 0.03], [7.0, 6.84, 11.15], [10.88, 0.16, 4.9], [11.02, 3.51, 10.16], [2.88, 8.05, 7.18], [2.17, 2.41, 6.0], [4.45, 6.82, 3.69], [6.53, 9.57, 5.65], [4.93, 6.28, 7.5], [8.86, 2.76, 9.83], [7.87, 8.05, 4.35], [0.1, 4.66, 5.54], [10.87, 3.17, 4.24], [1.6, 5.41, 11.15], [6.49, 5.05, 5.98], [6.13, 1.33, 11.18], [11.98, 6.65, 8.27], [5.48, 8.51, 11.38], [1.67, 1.46, 9.07], [6.05, 8.39, 7.69], [5.48, 8.85, 1.58], [10.01, 7.04, 4.75], [3.06, 9.04, 9.4], [4.19, 2.31, 3.03], [10.37, 5.22, 3.11], [10.31, 7.62, 11.41], [2.7, 7.26, 0.02], [11.15, 2.88, 0.44], [11.74, 9.76, 3.62], [11.49, 5.82, 10.4], [8.66, 0.69, 8.56], [10.49, 5.85, 6.67], [8.61, 4.53, 6.85], [9.47, 8.62, 9.45], [6.84, 2.04, 5.08], [4.47, 2.97, 11.48], [6.67, 6.12, 3.93], [6.5, 2.26, 2.7], [4.0, 3.44, 5.08], [2.65, 10.58, 0.58], [10.38, 1.28, 6.99], [3.42, 3.2, 9.41], [2.55, 0.38, 7.21], [8.73, 11.09, 2.59], [7.75, 8.98, 2.21]]}}, "density": {"method": "It's an input.", "g_per_cm3": 2.43}, "pressure": {"method": "The static pressure at that density, in r²SCAN+rVV10 by our DFT code.", "known_error": "It was within 1.5 GPa of VASP's in 19 films. It depends on the quench, and isn't a prediction of a deposited film's stress.", "gpa": -1.9}, "thermal_conductivity": {"method": "Calculated by the harmonic theory of Allen and Feldman, in r²SCAN+rVV10 without spin, by our plane-wave PAW DFT code. That relaxed the cell's atoms again at its volume, to 0.003 eV/Å, and found its force constants by perturbation theory, at 500 eV and the k-point (¼, ¼, ¼). They were interpolated to 4×4×4 wavevectors. The long-ranged forces of the Born charges are left out in this cell, where the filled and empty levels at that k-point, which may be a defect's, lie within 0.5 eV, and the levels there are smeared by 0.05 eV. A mode's diffusivity sums its couplings to the others by the heat flux, and we gave that sum's delta function a Gaussian's standard deviation of 1.2 meV, which is four spacings of the lower half of the modes. The modes have Bose–Einstein statistics, and the structure is frozen at every temperature. Anharmonicity, the long free paths of sound waves, any electrons' heat and a film's interfaces are left out.", "known_error": "It failed its check, and can read far too low. For 17 films of silicon nitride, silicon and carbon at room temperature, it gave a median 0.7 of the measured value, and 0.4 to 1.0 for eight in ten. It told them apart no better than one constant does. Hydrogenated silicon came out at a third of the measured value, and a bulk diamond-like carbon at under a tenth. Three carbon films read 0.8 to 1.5 at room temperature, and 0.4 to 0.9 at 100 K.", "cautions": ["Some of these results are doubtful; see the notes after them."], "at_300_k_w_per_m_k": 0.748, "along_x_y_and_z_at_300_k_w_per_m_k": [0.739, 0.801, 0.705], "by_temperature_w_per_m_k": {"100 K": 0.425, "150 K": 0.575, "200 K": 0.663, "250 K": 0.715, "300 K": 0.748, "400 K": 0.785, "500 K": 0.803, "600 K": 0.814}, "notes_on_the_results": {"cautions": ["In this cell, halving or doubling the Gaussian changes the value at 100 K by 14%."]}}, "run_times": ["r²SCAN+rVV10 relaxation, perturbation theory and Allen–Feldman sums in our DFT code (100 atoms): 767 s on 16 vCPUs (AMD EPYC)."]}